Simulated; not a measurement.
{"formula": "Mg3Rh4Ga", "space_group": "P4/mmm", "property": "Bader charges", "method": {"name": "r²SCAN, with Bader's analysis of the density", "program": "our DFT code", "known_error": "In our tests on over 100 crystals, our DFT code's and VASP's mean charges of an element differed by 0.01 e in the median, and by about 0.3 e at most, in perchlorates, where our DFT code's match a calculation with all the electrons."}, "notes": ["A Bader charge is not an oxidation state: in a salt it's usually smaller, and in an alloy it also counts how the atoms share the space.", "Our own script averages the atoms' charges, and gives any maximum of the density on a bond between two like atoms of a non-metal or metalloid to those atoms.", "Electrons between the atoms, as in an electride, count as an atom's unless the density has a maximum there."], "values": {"mean_charges_e": {"Mg": 1.59, "Rh": -1.31, "Ga": 0.46}, "mean_basin_volumes_Å3": {"Mg": 5.0, "Rh": 21.8, "Ga": 12.2}}, "structure": {"cell": {"a": 4.319, "c": 6.138}, "sites": [["Mg", "1a", 0, 0, 0], ["Mg", "1b", 0, 0, 0.5], ["Mg", "1c", 0.5, 0.5, 0], ["Rh", "4i", 0, 0.5, 0.259], ["Ga", "1d", 0.5, 0.5, 0.5]], "relaxed_in": "r²SCAN", "starting_structure": "a calculated one from the Open Quantum Materials Database"}, "ground_state": {"method": "r²SCAN", "program": "our DFT code", "energy_above_hull_meV_per_atom": 1, "magnetic_order": "none"}, "run_times": {"this_property": ["Our DFT code, r²SCAN single point with Bader charges (8 atoms, 768 k-points): 16 s on 4 vCPUs (AMD EPYC)."]}}